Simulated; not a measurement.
{"formula": "Rb2CoFeS4", "space_group": "Fddd", "property": "band gap", "method": {"name": "HSE06, without phonons or spin–orbit coupling", "program": "dft", "known_error": "In our tests on 44 magnetic insulators of 3d metals, HSE06 missed the measured gap, mostly an edge of absorption, by 0.7 eV on average, and was usually too wide."}, "notes": ["The least direct gap is taken within one spin.", "HSE06's band edges were sought on its k-mesh, at points where the ground state's bands lie at or near their edges, and where its own levels pointed to a narrower gap. So a place that symmetry doesn't fix is usually taken from those bands, and is only rough.", "HSE06 can open a false gap in a magnetic chalcogenide, pnictide or intermetallic compound of V, Cr, Fe, Co or Ni that is really a metal, or make a real gap far too wide: in one of our tests three times the measured one.", "Coordinates of k are in the reciprocal axes of the conventional cell.", "The remaining notes are on the crystal's structure and ground state.", "Without a U, r²SCAN+rVV10 can turn an insulating sulfide or selenide with moments into a metal, as r²SCAN did GaV₄S₈ in our tests, though most such metals had no gap in HSE06 either.", "r²SCAN+rVV10 can give a metal moments that are too large, or that the real one lacks, and can choose the wrong order."], "caution": "The crystal's structure or ground state is in some doubt; see the notes after the results.", "values": {"band_gap_eV": 1.44, "gap_type": "indirect", "valence_top_at": "near k = (0.58, 0, 0.26)", "conduction_bottom_at": "Γ", "least_direct_gap_eV": 1.83, "least_direct_gap_at": "near k = (0.6, 0, 0)"}, "structure": {"origin_choice": 2, "cell": {"a": 5.402, "b": 13.082, "c": 23.124}, "sites": [["Rb", "16g", 0.125, 0.125, 0.447], ["Co", "8a", 0.125, 0.125, 0.125], ["Fe", "8b", 0.125, 0.125, 0.625], ["S", "32h", 0.1258, 0.2799, 0.9279]], "relaxed_in": "r²SCAN+rVV10", "starting_structure": "a calculated one from the Alexandria database"}, "ground_state": {"method": "r²SCAN+rVV10", "program": "dft", "energy_above_hull_meV_per_atom": 22, "band_gap_eV": 0.0, "magnetic_order": "ferrimagnetic", "kind_of_order_is_decided_in_this_method": false}, "notes_on_the_results": {"notes": ["Both edges belong to the majority spin.", "The structure was relaxed as a metal's, since r²SCAN+rVV10 leaves it no gap.", "The remaining notes are on the crystal's structure and ground state.", "The magnetic order is undecided, since the lowest states are too close to rank with confidence."]}, "run_times": {"this_property": ["HSE06 single point with band energies (16 atoms, 40 k-points, bands at 6 k-points, spin-polarised): 70 s on 32 vCPUs (AMD EPYC)."]}}